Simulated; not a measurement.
{"formula": "CoRuP2", "space_group": "P2_1/m", "property": "relaxed structure and formation energy", "method": {"name": "r²SCAN", "program": "dft", "known_error": "On compounds other than oxides and halides in our tests, it missed measured formation enthalpies by 0.06 eV per atom and volumes by 1.6% on average. Its competing phases and elements may have used any of our builds. Put on one zero, their energies agreed within 0.13 meV per atom in nine of ten, but about one magnetic run in fifty ended in another state."}, "notes": ["A learned potential took the relaxation's first steps, and DFT finished it. No distortion of lower symmetry was looked for, except any that an order of spins or orbitals brings, so the crystal may be unstable against one.", "The hull is built from a list of measured and predicted phases of these elements, in the same method. Most of those were relaxed by a learned potential and then loosely by DFT, which in a few left the potential's cell as it was.", "In our tests the cohesive energies of 22 transition metals missed by 0.4 eV per atom on average, and a compound carries its elements' errors in proportion.", "The states at the Fermi level are averaged over about 0.1 eV.", "A label such as P1 counts that element's sites, in the structure's order.", "Our list of phases has no other structure of this formula, so none was compared.", "r²SCAN puts the magnetic metals Cr, Fe and Co too low in energy beside many of their compounds, so one that has been made can seem unstable, most of all where that element is among its competing phases. In our tests, the formation energies of CoSb, Co₂P, Zr₂Co, HfCo₂, FeGe, FeSi and Cr₃Si lay about 0.1 to 0.2 eV per atom above measured ones, but those of Pt's alloys with Cr or Fe (CrPt₃, FePt, FePt₃ and Fe₃Pt) lay about as far below."], "values": {"formation_energy_eV_per_atom": -0.556, "energy_above_hull_meV_per_atom": 32, "cohesive_energy_eV_per_atom": 5.0, "band_gap_eV": 0.0, "states_at_fermi_level_per_eV_per_atom": 0.24, "unenhanced_sommerfeld_coefficient_mJ_per_K2_per_mol_of_atoms": 0.57, "density_g_per_cm3": 7.35, "volume_Å3_per_atom": 12.53, "magnetic_order": "none", "dimensions_of_bonding": 3, "is_polar": false, "nearest_neighbours_Å": {"Co–P": 2.23, "Ru–P": 2.32}, "neighbours": {"Co": "6 P at 2.23 to 2.41 Å and 2 Ru at 2.63 and 2.66 Å [CoP₆ octahedron, angles 71 to 103°]", "Ru": "6 P at 2.32 to 2.47 Å, 2 Co at 2.63 and 2.66 Å and 2 Ru at 2.90 Å [RuP₆ octahedron, angles 73 to 106°]", "P1": "3 Co (1 at 2.23 and 2 at 2.41 Å) and 3 Ru (2 at 2.33 and 1 at 2.41 Å)", "P2": "3 Co (2 at 2.26 and 1 at 2.40 Å), 3 Ru (1 at 2.32 and 2 at 2.47 Å) and 2 P at 2.70 Å"}, "shortest_distances_of_other_pairs_Å": {"Co–Co": 2.91}, "lowest_mixture_of_other_formulas": [{"formula": "Co2P", "space_group": "Fm-3m", "share_of_atoms": 0.375, "formation_energy_eV_per_atom": -0.455, "structure_is_by_analogy": true}, {"formula": "RuP2", "space_group": "Pnnm", "share_of_atoms": 0.375, "formation_energy_eV_per_atom": -0.69, "structure_is_from": "the Materials Project"}, {"formula": "RuP", "space_group": "Pnma", "share_of_atoms": 0.25, "formation_energy_eV_per_atom": -0.631, "structure_is_from": "the Materials Project"}], "energy_above_that_mixture_meV_per_atom": 32}, "structure": {"cell": {"a": 5.193, "b": 3.331, "c": 5.797, "beta": 89.9}, "sites": [["Co", "2e", 0.005, 0.25, 0.2055], ["Ru", "2e", 0.5077, 0.25, 0.295], ["P", "2e", 0.2983, 0.25, 0.9251], ["P", "2e", 0.8179, 0.25, 0.5835]], "relaxed_in": "r²SCAN", "before_relaxation": {"source": "a calculated one from the Open Quantum Materials Database", "space_group": "P2_1/m", "cell": {"a": 5.218, "b": 3.335, "c": 5.833, "beta": 90.14}, "sites": [["Co", "2e", 0.0005, 0.25, 0.203], ["Ru", "2e", 0.5035, 0.25, 0.2961], ["P", "2e", 0.2972, 0.25, 0.9253], ["P", "2e", 0.8188, 0.25, 0.5837]]}}, "notes_on_the_results": {"notes": ["Through its 6 P, Co shares faces with 2 Ru, edges with 6 Co, and corners with 12 Ru. Through its 6 P, Ru shares faces with 2 Co, edges with 6 Ru, and corners with 12 Co.", "The formation energy is relative to ferromagnetic fcc Co (lower in r²SCAN than its usual form), hcp Ru and black P (measured enthalpies usually start from red P or else from white P, which lies higher).", "The Co₂P in the mixture lies 50 meV per atom below a measured form, which is in space group Pnma (COD 9009202).", "The relaxed crystal is itself among the listed phases, one from OQMD.", "No lower state came from starting with parallel or opposed spins.", "Its electrons could fill whole bands, but these overlap the next by at least 1.01 eV."]}, "run_times": {"relaxation_and_ground_state": ["The learned potential PET-OMat, first guess at the structure, which DFT may not use (8 atoms): 9 s on 4 vCPUs (AMD EPYC).", "r²SCAN single point, 8 runs (8 atoms): from 10 s (320 k-points, light settings) to 25 s (320 k-points, spin-polarised, light settings) on 4 vCPUs (AMD EPYC), summing to 2.0 min.", "r²SCAN single point, 5 runs: from 9 s (8 atoms, 840 k-points) to 22 s (16 atoms, 160 k-points, spin-polarised, light settings) on 16 vCPUs (AMD EPYC), summing to 71 s.", "r²SCAN relaxation (8 atoms, 400 k-points, 7 steps): 12 s on 16 vCPUs (AMD EPYC).", "r²SCAN single point with band energies (8 atoms, 450 k-points, bands at 572 k-points): 14 s on 16 vCPUs (AMD EPYC).", "Together these used 35 vCPU-minutes."]}}